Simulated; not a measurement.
{"material": "amorphous Ba₀.₆Ga₀.₄O₁.₂ on 4H-SiC", "family": "amorphous insulators on GaN and silicon carbide", "design": {"channel": "4H-SiC", "host": "Ba", "guest": "Ga", "share": 0.4, "nitrogen": 0}, "what": "one cell of amorphous Ba₀.₆Ga₀.₄O₁.₂", "formula": "Ba27Ga18O54", "method": "Quenched from the melt with the learned potential PET-MAD, which also gave the vibrations, and relaxed with its cell in r²SCAN (our DFT code). The gap with vibrations is from one snapshot, so its difference from the gap at rest is noisy. A gap is at Γ. It passes over one filled level for every 20 anions, and up to as many empty ones that are spread over fewer than ten atoms. The optical permittivity is from r²SCAN in VASP.", "check_against_measurements": {"summary": "Barriers for holes were compared with 18 photoemission values from three groups, mostly of simple oxides on GaN. A change of insulator within one group's values was 0.63 eV off, against 1.03 eV for predicting no change, but among the metal oxides alone it was hardly better than predicting no change. Barriers for electrons failed the same check (1.6 eV off, no better than no change), and oxynitrides, the interface's own dipole and the other properties are unchecked.", "properties": {"barrier for holes": {"bar": "missed, with an error in a change of 0.63 eV, where 0.5 was allowed and predicting no change gives 1.03", "least_change_taken_as_resolved": "0.65 eV"}}, "failed": {"barrier for electrons": "an error in a change of 1.63 eV, against a bar of 0.50 and 1.60 for predicting no change"}}, "known_limit": "Against 12 measured cases on GaN and SiC, ten of this method's conduction edges were within about 0.8 eV, as often high as low. MgO's was about 3 eV too low, and that of an oxide of Al and Ti 1.5 eV too high. So a change in the barrier for electrons between insulators was no better than predicting none.", "caveats": ["By our own rule, a cell is partly crystallised if its cations' strongest Bragg peak is over half a perfect crystal's. Glassy ones have 0.15 to 0.4 of it, and some lie between.", "The hybrid's gaps of these glasses can miss those of real films by about 2 eV either way. Silica's is 9.9 eV against a measured 8.9 (Afanas'ev and Stesmans, 2000), and MgO's barriers on GaN are 2.3 eV for holes and 0.1 for electrons, against a measured 1.2 and 2.8 (Supardan and colleagues, 2019)."], "quench_ps": 13.8, "partly_crystallised": false, "density_g_cm3": 5.126, "optical_permittivity_zz": 3.283, "gap_ev": {"r2scan": 2.693, "hse06": 3.664, "dielectric_dependent_pbe0": 4.858, "dielectric_dependent_pbe0_with_vibrations": 4.804}, "cations": {"Ba": {"anions_around": 5.778, "median_bond_angstrom": 2.726}, "Ga": {"anions_around": 3.889, "median_bond_angstrom": 1.854}}, "largest_force_left_ev_angstrom": 0.052, "structure_from_learned_potential": {"lattice_angstrom": [[12.402, 0.0, 0.0], [0.0, 12.402, 0.0], [0.0, 0.0, 12.402]], "sites_fractional": [["O", 0.4201, 0.0582, 0.0204], ["Ga", 0.0549, 0.1995, 0.5176], ["O", 0.3876, 0.1974, 0.2589], ["O", 0.9247, 0.1198, 0.5583], ["Ba", 0.8226, 0.5246, 0.539], ["Ga", 0.3966, 0.4902, 0.8796], ["O", 0.4053, 0.5124, 0.7316], ["Ba", 0.4201, 0.2828, 0.0684], ["O", 0.6125, 0.9501, 0.0898], ["O", 0.0298, 0.5828, 0.5458], ["Ba", 0.1087, 0.0961, 0.1427], ["O", 0.9357, 0.5626, 0.335], ["Ga", 0.5261, 0.9639, 0.9739], ["O", 0.3058, 0.0555, 0.7943], ["O", 0.0948, 0.18, 0.3752], ["Ba", 0.0127, 0.7716, 0.1968], ["Ba", 0.4917, 0.5725, 0.285], ["Ba", 0.806, 0.018, 0.0174], ["O", 0.3559, 0.3196, 0.464], ["Ba", 0.1888, 0.4431, 0.4374], ["O", 0.0713, 0.2924, 0.8545], ["O", 0.0936, 0.3736, 0.0868], ["Ga", 0.4823, 0.7027, 0.9954], ["Ba", 0.8941, 0.3148, 0.0073], ["O", 0.9873, 0.9308, 0.0608], ["O", 0.8887, 0.5865, 0.738], ["Ga", 0.8443, 0.2464, 0.5235], ["O", 0.6132, 0.0222, 0.8638], ["O", 0.5569, 0.3646, 0.3375], ["Ga", 0.6583, 0.36, 0.2251], ["Ga", 0.1614, 0.3211, 0.9659], ["O", 0.2077, 0.9617, 0.9916], ["Ba", 0.9548, 0.7538, 0.6628], ["O", 0.513, 0.4067, 0.9137], ["O", 0.9782, 0.3314, 0.5154], ["O", 0.5021, 0.2395, 0.6955], ["Ga", 0.6181, 0.4807, 0.992], ["O", 0.9134, 0.1689, 0.1727], ["O", 0.203, 0.4419, 0.6422], ["Ga", 0.0304, 0.6493, 0.4158], ["Ba", 0.3142, 0.8712, 0.1498], ["Ba", 0.233, 0.8024, 0.4425], ["Ba", 0.6702, 0.7926, 0.193], ["O", 0.1499, 0.9412, 0.2752], ["O", 0.5476, 0.0324, 0.4716], ["O", 0.796, 0.8489, 0.8688], ["Ga", 0.6659, 0.6928, 0.4534], ["O", 0.7725, 0.0068, 0.2913], ["Ba", 0.5448, 0.3748, 0.5544], ["Ba", 0.7332, 0.9496, 0.5026], ["O", 0.3846, 0.922, 0.3379], ["O", 0.4704, 0.834, 0.9179], ["O", 0.4003, 0.8652, 0.5706], ["Ga", 0.4782, 0.9021, 0.4504], ["O", 0.5754, 0.4424, 0.1298], ["O", 0.7844, 0.7379, 0.526], ["O", 0.1605, 0.6345, 0.3361], ["Ba", 0.8161, 0.6441, 0.9218], ["Ba", 0.018, 0.0984, 0.7789], ["O", 0.1608, 0.1647, 0.6084], ["O", 0.2685, 0.6951, 0.6476], ["O", 0.6091, 0.6298, 0.9661], ["Ba", 0.0095, 0.4296, 0.7096], ["O", 0.2798, 0.4099, 0.9318], ["O", 0.8512, 0.1624, 0.8803], ["Ga", 0.0862, 0.8674, 0.9707], ["O", 0.6977, 0.6175, 0.3259], ["Ba", 0.4853, 0.042, 0.6806], ["Ga", 0.4075, 0.3281, 0.3249], ["O", 0.4662, 0.7204, 0.1414], ["Ga", 0.8152, 0.5708, 0.246], ["O", 0.1412, 0.7456, 0.0431], ["O", 0.589, 0.8102, 0.4005], ["Ga", 0.2946, 0.0701, 0.9382], ["Ba", 0.5061, 0.7102, 0.6709], ["O", 0.6784, 0.2173, 0.1832], ["Ba", 0.9821, 0.9933, 0.3726], ["O", 0.7566, 0.321, 0.6119], ["Ba", 0.2997, 0.2697, 0.7246], ["O", 0.0709, 0.866, 0.8232], ["O", 0.583, 0.5929, 0.5248], ["O", 0.3686, 0.62, 0.9444], ["O", 0.3365, 0.4367, 0.2498], ["O", 0.8357, 0.6688, 0.1385], ["Ba", 0.675, 0.2663, 0.8064], ["Ba", 0.2211, 0.5505, 0.1025], ["Ga", 0.7931, 0.1508, 0.2585], ["Ba", 0.9737, 0.3429, 0.2854], ["O", 0.2376, 0.1947, 0.9979], ["Ba", 0.5469, 0.0646, 0.2564], ["Ga", 0.686, 0.9072, 0.8039], ["O", 0.6337, 0.8832, 0.6739], ["O", 0.8092, 0.235, 0.3809], ["O", 0.7928, 0.4252, 0.2178], ["Ga", 0.2771, 0.5576, 0.6754], ["Ba", 0.2735, 0.8407, 0.7999], ["O", 0.7459, 0.4341, 0.9387], ["Ba", 0.2905, 0.1104, 0.4212], ["O", 0.0168, 0.7978, 0.434]]}, "structure_after_r2scan": {"lattice_angstrom": [[12.861, -0.017, 0.338], [-0.017, 12.084, -0.055], [0.338, -0.055, 12.156]], "sites_fractional": [["O", 0.4179, 0.0703, 0.9978], ["Ga", 0.0426, 0.1994, 0.5148], ["O", 0.3849, 0.1924, 0.2565], ["O", 0.9179, 0.1104, 0.5487], ["Ba", 0.818, 0.5262, 0.5591], ["Ga", 0.4, 0.4871, 0.8602], ["O", 0.3996, 0.4804, 0.707], ["Ba", 0.4122, 0.2863, 0.0637], ["O", 0.5787, 0.9455, 0.1134], ["O", 0.0254, 0.5833, 0.5499], ["Ba", 0.1098, 0.109, 0.1439], ["O", 0.9228, 0.5684, 0.3401], ["Ga", 0.5278, 0.9728, 0.9813], ["O", 0.2919, 0.0545, 0.7822], ["O", 0.0911, 0.1934, 0.3691], ["Ba", 0.0157, 0.7631, 0.192], ["Ba", 0.4977, 0.5777, 0.2595], ["Ba", 0.8145, 0.0221, 0.0181], ["O", 0.3571, 0.3091, 0.4731], ["Ba", 0.1914, 0.4271, 0.4224], ["O", 0.0783, 0.3044, 0.8585], ["O", 0.0983, 0.3786, 0.0966], ["Ga", 0.4737, 0.7054, 0.9851], ["Ba", 0.8975, 0.3256, 0.0054], ["O", 0.9926, 0.936, 0.0656], ["O", 0.8845, 0.5956, 0.7445], ["Ga", 0.8387, 0.2414, 0.5269], ["O", 0.629, 0.0282, 0.8789], ["O", 0.5588, 0.3441, 0.3356], ["Ga", 0.662, 0.3528, 0.22], ["Ga", 0.166, 0.3332, 0.9667], ["O", 0.2104, 0.9628, 0.9945], ["Ba", 0.9531, 0.7657, 0.6651], ["O", 0.5133, 0.4157, 0.9077], ["O", 0.9642, 0.3306, 0.5222], ["O", 0.5029, 0.2343, 0.7084], ["Ga", 0.6146, 0.482, 0.9894], ["O", 0.9185, 0.1745, 0.1693], ["O", 0.1955, 0.4334, 0.6309], ["Ga", 0.0258, 0.6446, 0.4162], ["Ba", 0.3296, 0.8955, 0.1537], ["Ba", 0.2335, 0.7903, 0.4443], ["Ba", 0.6914, 0.8163, 0.2106], ["O", 0.1652, 0.9553, 0.2846], ["O", 0.5496, 0.0294, 0.4858], ["O", 0.7999, 0.8528, 0.8684], ["Ga", 0.6681, 0.6895, 0.457], ["O", 0.7794, 1.0, 0.286], ["Ba", 0.5508, 0.3647, 0.5578], ["Ba", 0.7312, 0.9541, 0.5089], ["O", 0.388, 0.9171, 0.3522], ["O", 0.4807, 0.8432, 0.9151], ["O", 0.3982, 0.8634, 0.5893], ["Ga", 0.4763, 0.8992, 0.4644], ["O", 0.5759, 0.4257, 0.1264], ["O", 0.7872, 0.7478, 0.5083], ["O", 0.1484, 0.6228, 0.3244], ["Ba", 0.8086, 0.6472, 0.9304], ["Ba", 0.0375, 0.0974, 0.7848], ["O", 0.143, 0.1599, 0.6025], ["O", 0.2731, 0.6818, 0.6337], ["O", 0.6026, 0.637, 0.995], ["Ba", 0.0117, 0.4358, 0.7104], ["O", 0.2844, 0.4251, 0.9361], ["O", 0.8623, 0.1656, 0.8849], ["Ga", 0.0909, 0.8723, 0.9691], ["O", 0.6879, 0.6219, 0.3178], ["Ba", 0.486, 0.0343, 0.7018], ["Ga", 0.4126, 0.3226, 0.3309], ["O", 0.4019, 0.6955, 0.1197], ["Ga", 0.8109, 0.5743, 0.249], ["O", 0.1365, 0.7394, 0.0264], ["O", 0.5823, 0.8023, 0.411], ["Ga", 0.2915, 0.0727, 0.929], ["Ba", 0.5037, 0.7041, 0.6814], ["O", 0.6941, 0.2086, 0.1756], ["Ba", 0.9843, 0.987, 0.3689], ["O", 0.7475, 0.3123, 0.6191], ["Ba", 0.2995, 0.2635, 0.6997], ["O", 0.076, 0.8756, 0.8191], ["O", 0.6094, 0.5834, 0.5475], ["O", 0.3958, 0.6383, 0.8778], ["O", 0.3476, 0.4389, 0.2629], ["O", 0.8413, 0.6774, 0.1423], ["Ba", 0.6742, 0.2575, 0.8149], ["Ba", 0.2285, 0.5665, 0.1092], ["Ga", 0.8006, 0.1492, 0.257], ["Ba", 0.9677, 0.3538, 0.2863], ["O", 0.237, 0.2014, 0.9924], ["Ba", 0.552, 0.0842, 0.28], ["Ga", 0.6881, 0.9046, 0.8114], ["O", 0.6353, 0.8752, 0.6844], ["O", 0.8024, 0.2339, 0.3835], ["O", 0.7896, 0.4264, 0.213], ["Ga", 0.2805, 0.5414, 0.6608], ["Ba", 0.2733, 0.8289, 0.7933], ["O", 0.7407, 0.4355, 0.9344], ["Ba", 0.2735, 0.0984, 0.4143], ["O", 0.026, 0.798, 0.4363]]}, "run_times": ["r²SCAN and HSE06 on the channel's crystal in our DFT code (8 atoms): 8 s on 16 vCPUs (Intel Xeon).", "melt, quench and vibrations of the glass with PET-MAD, 6 runs (99 atoms): 1,330 to 1,946 s each on 4 vCPUs (AMD EPYC).", "r²SCAN relaxation of the glass in our DFT code, 6 runs (99 atoms): 360 to 731 s each on 16 vCPUs (Intel Xeon).", "levels of the glass in our DFT code, once with HSE06 and twice with dielectric-dependent PBE0, 6 runs (99 atoms): 467 to 1,939 s each on 16 vCPUs (Intel Xeon).", "melt and quench of the insulator on the channel with PET-MAD, 10 runs (279 atoms): 958 to 2,612 s each on 16 vCPUs (AMD EPYC).", "r²SCAN relaxation of the stack in our DFT code, 10 runs (375 atoms): 363 to 871 s each on 16 vCPUs (Intel Xeon)."]}